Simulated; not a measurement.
{"formula": "Sr3MgH8", "space_group": "P6_3mc", "property": "relaxed structure and formation energy", "method": {"name": "r²SCAN", "program": "dft", "known_error": "On compounds other than oxides and halides in our tests, it missed measured formation enthalpies by 0.06 eV per atom and volumes by 1.6% on average. Its competing phases and elements may have used any of our builds. Put on one zero, their energies agreed within 0.13 meV per atom in nine of ten, but about one magnetic run in fifty ended in another state."}, "notes": ["A learned potential took the relaxation's first steps, and DFT finished it. No distortion of lower symmetry was looked for, except any that an order of spins or orbitals brings, so the crystal may be unstable against one.", "The hull is built from a list of measured and predicted phases of these elements, in the same method. Most of those were relaxed by a learned potential and then loosely by DFT, which in a few left the potential's cell as it was.", "The formation energy leaves out zero-point energy, which matters with so much hydrogen.", "A label such as H1 counts that element's sites, in the structure's order.", "The formation energy is relative to fcc Sr (ferromagnetic in r²SCAN, unlike the real metal; the moments lower that metal by about 8 meV per Sr atom), hcp Mg and H₂ molecules.", "Our list of phases has no other structure of this formula, so none was compared.", "The gap in r²SCAN is typically 20 to 30% too narrow, by our tests."], "values": {"formation_energy_eV_per_atom": -0.546, "energy_above_hull_meV_per_atom": 28, "cohesive_energy_eV_per_atom": 2.69, "band_gap_eV": 3.52, "gap_is_direct": false, "least_direct_gap_eV": 3.92, "density_g_per_cm3": 3.2, "volume_Å3_per_atom": 12.77, "magnetic_order": "none", "dimensions_of_bonding": 3, "is_polar": true, "nearest_neighbours_Å": {"Mg–H": 2.04, "Sr–H": 2.36}, "neighbours": {"Sr": "10 H at 2.36 to 2.90 Å", "Mg": "7 H (1 at 2.04, 3 at 2.07 and 3 at 2.10 Å)", "H1": "6 Sr (3 at 2.63 and 3 at 2.85 Å)", "H2": "1 Mg at 2.04 Å and 3 Sr at 2.36 Å", "H3": "1 Mg at 2.10 Å and 3 Sr (2 at 2.43 and 1 at 2.45 Å)", "H4": "1 Mg at 2.07 Å and 4 Sr (2 at 2.55 and 2 at 2.90 Å)"}, "shortest_distances_of_other_pairs_Å": {"Sr–Mg": 3.65, "Sr–Sr": 3.74}, "lowest_mixture_of_other_formulas": [{"formula": "SrH2", "space_group": "Pnma", "share_of_atoms": 0.5, "formation_energy_eV_per_atom": -0.661, "structure_is_from": "the Materials Project"}, {"formula": "SrMgH4", "space_group": "Cmc2_1", "share_of_atoms": 0.5, "formation_energy_eV_per_atom": -0.487, "structure_is_from": "the Materials Project"}], "energy_above_that_mixture_meV_per_atom": 28}, "structure": {"cell": {"a": 7.749, "c": 5.892}, "sites": [["Sr", "6c", 0.1716, 0.8284, 0], ["Mg", "2b", "1/3", "2/3", 0.4972], ["H", "2a", 0, 0, 0.2841], ["H", "2b", "1/3", "2/3", 0.8429], ["H", "6c", 0.1821, 0.8179, 0.5849], ["H", "6c", 0.4537, 0.5463, 0.2771]], "relaxed_in": "r²SCAN", "before_relaxation": {"source": "a calculated one from the Alexandria database", "space_group": "P6_3mc", "cell": {"a": 7.736, "c": 5.86}, "sites": [["Sr", "6c", 0.1715, 0.8285, 0], ["Mg", "2b", "1/3", "2/3", 0.4969], ["H", "2a", 0, 0, 0.2807], ["H", "2b", "1/3", "2/3", 0.8425], ["H", "6c", 0.1818, 0.8182, 0.5834], ["H", "6c", 0.4547, 0.5453, 0.2757]]}}, "notes_on_the_results": {"notes": ["Through its 10 H, Sr shares faces with 8 Sr, edges with 4 Mg, and corners with 6 Sr. Through its 7 H, Mg shares edges with 12 Sr.", "The relaxed crystal is itself among the listed phases, one from Alexandria.", "No moments survive from a start with parallel spins.", "The band gap is indirect, from a point near k = (0, 0, 0.38) to H. The least direct gap lies at a point near k = (0.26, 0.26, 0.43). Here k is in the reciprocal axes of the conventional cell."]}, "run_times": {"relaxation_and_ground_state": ["The learned potential PET-MAD, first guess at the structure, which DFT may not use (24 atoms): 11 s on 4 vCPUs (Intel Xeon).", "r²SCAN single point, 2 runs (24 atoms): 26 s (36 k-points, spin-polarised) and 31 s (175 k-points) on 4 vCPUs (Intel Xeon).", "r²SCAN relaxation (24 atoms, 36 k-points, 5 steps): 26 s on 4 vCPUs (Intel Xeon).", "r²SCAN single point with band energies, 2 runs (24 atoms, 36 k-points): 6 s (bands at 48 k-points) and 9 s (bands at 35 k-points) on 16 vCPUs.", "Together these used 10 vCPU-minutes."]}}